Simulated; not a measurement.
{"step": "COOH* → CO2* + H*", "face": "TiN(100)", "about": "Part of a network of reactions for the thermal atomic layer deposition of TiN on itself. The slab was cut from the crystal at rev-vdW-DF2's lattice (a = 4.230 Å), and is 6.4 Å thick, with its lowest 50% of atoms held and N and Ti outermost. In rev-vdW-DF2 it had the lowest surface energy of 6 endings with the film's own formula, of 6 low-index faces that aren't polar, each in its smallest cell. In rev-vdW-DF2's tests of this slab with Cl, CO and an adatom, a finer k-mesh than the energies' moved an energy of adsorption by up to 0.03 eV (1.4%), a wider cell (where the site was the same) by 0.010 eV (0.5%), and more held layers by 0.12 eV (6.2%), where the percentages are of those energies' mean size. Its low work function can bring the program's warning of density in the vacuum, but 7.5 Å more vacuum moved the energies of NH₃, NH₂ and Br by under 0.001 eV (0.1% of their binding). Vibrations are taken on a rigid slab, so by the reduced mass the stretch of a bond to one of its N, other than H's, can be a quarter or more too low.", "method": "Plane-wave PAW DFT in our DFT code. rev-vdW-DF2 made the structures and vibrations, from starts that learned potentials proposed, and r²SCAN+rVV10, optB88-vdW and RPBE are single points on those structures. optB88-vdW is close kin to rev-vdW-DF2, so their agreement shows little, and RPBE has no dispersion, so it binds large fragments too weakly. A star marks what is adsorbed. Each fragment is alone in its cell on a clean face, where a film that grows is crowded and rough. Energies are electronic, with no zero-point energy unless they say so. The slab is Ti48N48, with its lowest 48 atoms held, in a cell of 1.07 nm² by 22.5 Å, with a dipole correction. Its k-mesh is 2×2 shifted for structures and 3×3 for energies, which are extrapolated from a Gaussian smearing of 0.2 eV. Each energy had a search for lower electronic states. rev-vdW-DF2's also tested for a magnet, and the other methods have spin only where it found one. Wavenumbers are with the slab held still, so by the reduced mass the stretch of a bond to one of its atoms is too low, by up to about half where that atom is much the lighter. Reactants and products are each at their lowest found, and apart, from runs that aren't among those timed here. Atoms count as bonded within 1.22 times the sum of their covalent radii plus 0.1 Å, and hollows of different stacking aren't told apart.", "search": "The learned potential PET-MAD began 18 scans and 40 guesses with the bonds half made, and refined the lowest, which it also tried at 24 other places. Another learned potential climbed from 32 copies of the lowest tops. DFT tried 2 of the lowest paths, and a lower one may exist. Moves between sites and conformers are taken to be faster than the step. One calculator jumped between all these structures, which is the likely cause of any warning on its trajectory's energy.", "known_errors": ["Against 15 barriers of small molecules on Ru, Rh, Ir and NiAl, derived from measurements (three are those of functionals that match molecular beams, one of them RPBE), the mean absolute error was 0.41 eV (46% of the mean size) in rev-vdW-DF2, 0.50 (55%) in r²SCAN+rVV10, 0.35 (39%) in optB88-vdW and 0.16 (18%) in RPBE. On average rev-vdW-DF2 put the 7 from the gas 0.56 eV (77%) too low, the 5 splittings on the surface 0.29 eV (31%) too low and the 3 recombinations 0.28 eV (22%) too high. In rev-vdW-DF2, 29 differences between them of over 0.2 eV (0.87 on average) were 58% off, and 86% had the right sign. So rev-vdW-DF2 missed our pass mark (0.2 eV and 25%, with differences under 50% off and 85% right in sign). RPBE met it. Trends between faces are barely tested. No measured case had a halogen, a precursor or a large ligand, or was on Mo or a silicide.", "A random 162 steps were searched again on PET-MAD alone, about three times as hard and from another seed. In rev-vdW-DF2 its top was over 0.1 eV lower (about 14% of a typical barrier) in 24, and that much higher in 11. Only 10 of the lower ones were converged saddles that lead to the products, and those were at most 0.5 eV lower.", "As a test of the program alone, VASP made r²SCAN+rVV10 single points on the same structures for 1099 steps of smaller fragments without spin. Its barriers differed from our DFT code's by a mean 0.004 eV (0.6% of their mean size), and by at most 0.03."], "outcome": "The top is a saddle that was converged on DFT's forces, with a negative curvature along its mode. DFT relaxations from its two sides gave the structures before and after it. Those could stop at 0.05 eV/Å, so either may be a shelf and no true minimum.", "top_above_the_reactants_eV": {"rev-vdW-DF2": 0.93, "r²SCAN+rVV10": 1.03, "optB88-vdW": 1.08, "RPBE": 1.22, "range": "0.29 eV, 27% of their mean size (0.15 eV without RPBE)"}, "reaction_energy_eV": {"rev-vdW-DF2": 0.0, "r²SCAN+rVV10": -0.16, "optB88-vdW": -0.01, "RPBE": 0.22, "range": "0.38 eV, of values near zero (0.16 eV without RPBE)", "signs": "differ, but only by RPBE's"}, "rates": {"about": "By transition-state theory, at kT/h over the highest in free energy of the top and the two sides, with no tunnelling, diffusion or count of equivalent paths. Where two fragments meet, a constant is per site, and is to be multiplied by both coverages. The adsorbate's atoms vibrate harmonically on a rigid slab, with imaginary modes and those under 50 cm⁻¹ raised to that, which understates the entropy of what is loosely bound.", "°C": [200, 300, 400], "forward": {"rev-vdW-DF2_zero_point_change_to_the_top_eV": -0.09, "rev-vdW-DF2_prefactor_over_the_top_at_300_°C_per_s": "7.5e+11", "log10_rate_constant_per_s": {"rev-vdW-DF2": [3.0, 4.5, 5.6], "r²SCAN+rVV10": [1.9, 3.6, 4.9], "optB88-vdW": [1.4, 3.2, 4.5], "RPBE": [-0.1, 2.0, 3.4], "range": [3.1, 2.5, 2.2], "range_without_RPBE": [1.6, 1.3, 1.1]}}, "backward": {"rev-vdW-DF2_zero_point_change_to_the_top_eV": 0.03, "rev-vdW-DF2_prefactor_over_the_top_at_300_°C_per_s": "3.8e+12", "log10_rate_constant_per_s": {"rev-vdW-DF2": [2.4, 4.2, 5.4], "r²SCAN+rVV10": [-0.3, 1.9, 3.5], "optB88-vdW": [0.7, 2.7, 4.2], "RPBE": [1.7, 3.6, 4.9], "range": [2.7, 2.3, 1.9], "range_without_RPBE": [2.7, 2.3, 1.9]}}}, "in_rev-vdW-DF2": {"apart": {"COOH*": "O to 1 Ti; C to 1 Ti", "H*": "H to 1 Ti", "CO2*": "O to 1 Ti (×2); C to 1 N and 2 Ti"}, "along_the_path": {"before": {"eV_against_the_top_on_the_structures_mesh": -0.23, "parting_O3–H4_Å": 0.99, "bonded": "O to 1 Ti; C to 1 N and 2 Ti"}, "top": {"eV_against_the_top_on_the_structures_mesh": 0.0, "parting_O3–H4_Å": 1.21, "bonded": "O to 1 Ti (×2); C to 1 N and 2 Ti; H to 1 Ti"}, "after": {"eV_against_the_top_on_the_structures_mesh": -0.56, "parting_O3–H4_Å": 2.03, "bonded": "O to 1 Ti (×2); C to 1 N and 2 Ti; H to 1 N"}}, "at_the_top": {"bonds_to_the_slab_Å": {"O1–Ti(s)": [2.19], "C2–N(s)": [1.38], "C2–Ti(s)": [2.46, 2.51], "O3–Ti(s)": [2.37], "H4–Ti(s)": [2.12]}, "own_bonds_Å": {"O1–C2": 1.27, "C2–O3": 1.34, "O3–H4": 1.21}, "bader_charge_e": -0.05, "bader_charges_e": {"O1": -1.16, "C2": 1.73, "O3": -1.11, "H4": 0.5}, "work_function_eV": {"clean": 3.17, "with_it": 3.81}, "d_band_centre_of_the_bonded_atoms_when_clean_eV": 0.79, "largest_move_of_a_slab_atom_Å": 0.23, "wavenumbers_cm-1": "1187i 148 191 263 476 517 694 792 1152 1277 1411 1490", "structure_Å": "O1 0.00 0.00 1.97; C2 -1.01 -0.56 1.45; O3 -1.55 -1.67 1.98; H4 -2.42 -2.10 1.25; Ti(s) 0.81 0.33 -0.04; Ti(s) -0.87 -2.41 -0.16; N(s) -1.47 -0.16 0.21"}}, "run_times": ["a search for a fragment's poses with the learned potential PET-MAD (100 atoms): 658 s on 16 vCPUs (Intel Xeon).", "a search for a step's saddles with the learned potential PET-MAD (100 atoms): 637 s on 16 vCPUs (AMD EPYC).", "rev-vdW-DF2 search for a saddle and its ends in our DFT code, with the learned potential PET-MAD choosing the steps (100 atoms): 638 s on 16 vCPUs (AMD EPYC).", "rev-vdW-DF2 relaxation of a slab in our DFT code (96 atoms): 72 s on 16 vCPUs (Intel Xeon).", "rev-vdW-DF2 single point on a slab in our DFT code, with a search for lower electronic states, 3 runs (96 to 100 atoms): 50 to 317 s each on 16 vCPUs (AMD EPYC, Intel Xeon).", "r²SCAN+rVV10 single point on a slab in our DFT code, with a search for lower electronic states, 2 runs (96 to 100 atoms): 131 to 310 s each on 16 vCPUs (AMD EPYC, Intel Xeon).", "optB88-vdW single point on a slab in our DFT code, with a search for lower electronic states, 2 runs (96 to 100 atoms): 105 to 118 s each on 16 vCPUs (Intel Xeon).", "RPBE single point on a slab in our DFT code, with a search for lower electronic states, 2 runs (96 to 100 atoms): 47 to 135 s each on 16 vCPUs (Intel Xeon).", "searches for saddles and their ends with a learned potential, and not DFT (100 atoms): 24 s on one shared H100.", "rev-vdW-DF2 force constants of an adsorbate by finite differences in our DFT code (100 atoms): 701 s on 16 vCPUs (AMD EPYC)."]}